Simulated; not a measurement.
{"defect": "a dangling bond on Si, backed by three Si", "passivant": "Br", "place": "0.8 Å into the Si₀.₇₅Ge₀.₂₅ from interface 2, strained Si₀.₇₅Ge₀.₂₅(001) under SiO₂", "stack": "SiO₂ on strained Si₀.₇₅Ge₀.₂₅(001)", "series": ["one dangling bond's passivants (at H110, a dangling bond on Si, backed by three Si) in a stack of SiO₂ on strained Si₀.₇₅Ge₀.₂₅(001), by the passivant", "Br on the dangling bonds in a stack of SiO₂ on strained Si₀.₇₅Ge₀.₂₅(001)", "Br, at the dangling bond that H110 leaves in a stack of SiO₂ on Si(001) (model 3), and in stacks of the same bonding, by the channel's share of Ge"], "model": "The clean cell has 208 atoms and is 10.9 × 10.9 Å in the plane. It repeats 18 Å of Si₀.₇₅Ge₀.₂₅ and 12 Å of amorphous SiO₂, with no vacuum. In the plane the Si₀.₇₅Ge₀.₂₅ has r²SCAN's lattice constant of Si (a = 5.444 Å). The alloy is ordered, but its atoms that bond to the film's anions are all Si, and so are those that bear H. Its band edges are those of a 16-atom cell of another order, which in r²SCAN lay within 0.06 eV (about 10% of the gap) of the mean of six random 64-atom ones. The film is one small, fully bonded network of about 2.2 g/cm³, which stands in for the glass. The channel's atoms with one, two and three bonds to O number 2, 5 and 2 at interface 1, and 2, 5 and 0 at interface 2. The cell has the bonds of a model of SiO₂ on Si(001). That is one of 48 networks that were annealed by switching bonds under a model of springs, with six H atoms on chosen sorts of site. The learned potential PET-MAD relaxed the lowest, and r²SCAN chose among eight for a low energy, a clean gap, a small field in the channel and a usual density. The cell was aged until 47 anneals and pushes with PET-MAD proposed nothing that r²SCAN put 0.01 eV lower. r²SCAN then relaxed its atoms and its period. A real interface has many local structures, and this is only one. The disorder of so small a cell leaves a built-in field of about 0.5 V/nm in the film, in HSE06, which shifts its levels with depth. The alloy's order has two planes of pure Si and two of half Ge in turn, which a trend with depth will follow. The three planes beside interface 2 have no Ge.", "method": "Plane-wave PAW DFT in our DFT code, with waves that fade out about a cutoff of 510 eV and end at 561, the one k-point (¼, ¼, ¼) and 0.01 eV of Gaussian smearing. The meta-GGA r²SCAN and the screened hybrid HSE06 each relaxed all the atoms, at a fixed lattice. The learned potential PET-MAD, which knows no charge, relaxed 12 starts of the bare defect and 40 with the passivant, and proposed their forms. Rough neutral single points, and then the relaxed states' orbitals, suggested which charges could be stable with the Fermi level between about -1.6 and 2.5 eV on HSE06's scale below. No charge past ±4 was tried, nor past ±2 in a cell that differs from the clean one only by an O atom or an added H. r²SCAN relaxed the likeliest forms, and any that were built by rule, with the charge +1, 0 or −1 when bare and 0 with the passivant. In each charge that the passivated one held, it also relaxed any new form among the lowest two that another learned potential found from those forms and 32 or more distortions. For the passivated defect that search had two rounds, whose starts and forms are counted together, repeats included. The second had more and other distortions, and handed up to twice as many forms to r²SCAN. HSE06 relaxed the lowest of them, and further starts. Each charge's lowest state was then solved again with a free spin and a search for lower electronic states. A charge counts only if it stays at the defect, and its periodic images are removed by this study's own solution of Komsa and Pasquarello's model for layered dielectrics. The single points are only of the charges that HSE06 holds. So small a cell can't show a shallow level. A layer's band edges are calculated apart, in the same functional on a k-mesh, and lined up by the potential at its inner atoms. They are the bulk material's, and lack a thin layer's confinement, though a monolayer's are those of the lone sheet. A crystal's have r²SCAN's shift from spin–orbit coupling, which nothing else has, and a glass's lie in the tails of its bands. No energy has vibrations or temperature.", "known_errors": "Against 10 measured activation energies of H₂'s reaction with dangling bonds and of the H's loss, with zero-point terms, HSE06 was 0.35 eV off on average (16% of their size). That missed our marks, but beat predicting no change between like cases. The others' mean misses were: HISS 0.36 eV (17%), r²SCAN 0.39 eV (18%). At the Si and Ge of a channel, its barriers counted from H₂ in the gas were on average 0.33 eV too low (21%), and its energies to free an H atom 0.48 eV too high (18%). Some of the measured barriers count from H₂ dissolved in the oxide, which could move that first error by 0.1 eV (6%) either way. Those are all in Si, SiGe, SiC or SiO₂, and no other material's, passivant's or step's energy was checked. r²SCAN's anharmonic X–H stretches were on average 2.6% from 12 measured ones, some of them on free surfaces. That failed our check, as it did no better between like cases than predicting no change. Against 10 measured levels of dangling bonds at Si and SiC under SiO₂, HSE06 was 0.58 eV off on average (28% of the gap). That failed our check, as it did no better between like cases than predicting no change. On Si its +1/0 levels were on average 0.31 eV too low (28%), and its 0/−1 levels 0.13 eV too high (12%). On SiC those of a C adatom over a second-layer C, which may not be the measured centre, were 2.01 eV too high (62%). Against 46 measured levels of main-group defects in bulk crystals, placed in the middle of such stacks' channels, HSE06 gave a value for 43, and was 0.13 eV off on average (7% of the gap). That missed our marks, but beat predicting no change between like cases. Against 24 measured levels of transition metals placed likewise, HSE06 was 0.18 eV off on average (13% of the gap). That passed our check. Against 9 measured levels in insulators, which are less surely assigned, HSE06 gave a value for 7, and was 0.54 eV off on average (8% of the insulator's calculated gap), mostly too low. That missed our marks, but beat predicting no change between like cases. Against 36 measured valence offsets at insulators, HSE06 was 0.73 eV off on average (36% of their size), mostly too low. That missed our marks, but beat predicting no change between like cases. HSE06's isotropic hyperfine couplings were a median of 22% from 9 measured ones. That missed our marks, but beat predicting no change between like cases. A 4×4 k-mesh moved r²SCAN's formation energies of seven defects by up to 0.03 eV (about 1%) in a stack on Si that is 12 Å wide, and a Si vacancy's by 0.18 eV (about 5%) in one of 11 Å. The search for forms had one round unless the method says two, and it can miss a lower one, above all in a glass. After one round, a harder search put some charge over 0.1 eV lower in r²SCAN in 18 of 70 random defects, by 0.55 eV on average (19% of those formation energies) and up to 1.3. After two, a third round did so in 8 of 50 others, by 0.47 eV on average (23% of those formation energies) and up to 1.0. A state with fewer than two unpaired electrons had our DFT code's light search for lower electronic states, and its standard one lowered none of 180 such states. In 139 defects, VASP's r²SCAN levels on the same structures differed by 0.02 eV on average (0.8% of the first layer's HSE06 gap). In 73 cases drawn at random, a wider search from another seed found a passivated form over 0.1 eV lower in r²SCAN for 21, by up to 3.44 eV (74% of its binding energy). In 69 cases, VASP's r²SCAN binding energy on the same structures differed by 0.03 eV on average (0.5%).", "notes": ["The stack was built round an H atom at this site, so a larger passivant may have less room than one that was there as the insulator grew.", "In each charge the search preferred forms in which the passivant stays as a cap on that atom. One with other bonds can be lower.", "Bare: At a level outside the gap of Si₀.₇₅Ge₀.₂₅, one of the two charges would in time give its carrier to those bands. It stays at the defect here, since this thin cell's gap is wider or its own atoms hold it.", "With the passivant: No other charge was run, as no form had an orbital at the defect that could take one in that range. This cell can't show a shallow level.", "With the passivant: The defect may have further levels in its own layer's wider gap, since a charge whose orbital lies in the bands of Si₀.₇₅Ge₀.₂₅ can't be kept on it here."], "conventions": "Edges, levels and orbitals count from each functional's own valence edge of Si₀.₇₅Ge₀.₂₅, where that layer comes nearest to the bare defect. A built-in field makes that edge vary with depth, which moves any energy that changes the charge. A binding energy is what it takes to remove the passivant, and a reaction energy is negative where passivation gives energy off. An energy at an edge or at mid-gap has the Fermi level there in Si₀.₇₅Ge₀.₂₅, and each defect in its lowest held charge. Atoms keep their numbers in the clean stack, added ones follow those, and z runs across the layers. Each near atom is at its periodic image nearest the defect, so a bond may cross the cell's edge. An IAO charge is an atom's charge in our DFT code's intrinsic atomic orbitals.", "band_edges_eV": {"HSE06": {"Si₀.₇₅Ge₀.₂₅": {"valence": 0.0, "conduction": 0.91}, "amorphous SiO₂": {"valence": -4.39, "conduction": 3.08}}, "HISS": {"Si₀.₇₅Ge₀.₂₅": {"valence": 0.0, "conduction": 1.17}, "amorphous SiO₂": {"valence": -4.91, "conduction": 3.64}}, "TASK": {"Si₀.₇₅Ge₀.₂₅": {"valence": 0.0, "conduction": 0.84}, "amorphous SiO₂": {"valence": -4.13, "conduction": 4.37}}, "r²SCAN": {"Si₀.₇₅Ge₀.₂₅": {"valence": 0.0, "conduction": 0.57}, "amorphous SiO₂": {"valence": -3.77, "conduction": 2.59}}, "G₀W₀ from HSE06, in the bulk crystal, on HSE06's scale, with no like correction to the defect's levels": {"known_error": "G₀W₀'s edges aren't shown to be better than the hybrids'. It has no vertex terms or vibrations, its gap of Si is 1.41 eV, or 26% over the 1.12 measured at room temperature, and a start from r²SCAN made seven crystals' gaps 6 to 15% narrower.", "Si₀.₇₅Ge₀.₂₅": {"valence": -0.55, "conduction": 0.63}}}, "binding_energy_eV": {"against a free Br atom": {"with both in charge 0": {"HSE06": 2.39, "HISS": 2.46, "r²SCAN": 2.57}, "at the valence edge": {"HSE06": 2.39, "HISS": 2.46, "r²SCAN": 2.57}, "at mid-gap": {"HSE06": 2.39, "HISS": 2.46, "r²SCAN": 2.57}, "at the conduction edge": {"HSE06": 2.15, "HISS": 2.29, "r²SCAN": 2.44}}}, "reaction_energy_at_mid-gap_eV": {"exchanging atoms with Br₂ molecules": {"HSE06": -1.25, "HISS": -1.4, "r²SCAN": -1.42}, "from HBr, giving off 1/2 H₂": {"HSE06": -0.7, "HISS": -0.84, "r²SCAN": -0.89}}, "effect on the gap of Si₀.₇₅Ge₀.₂₅": {"bare, it has a deep level in the gap; with the passivant, it is neutral across the gap": ["HSE06", "HISS", "r²SCAN"]}, "lowest_held_charges_as_the_Fermi_level_rises_through_that_gap": {"bare": {"HSE06": ["0", "−1"], "HISS": ["0", "−1"], "TASK": ["0", "−1"], "r²SCAN": ["0", "−1"]}, "passivated": {"HSE06": ["0"], "HISS": ["0"], "r²SCAN": ["0"]}}, "charge_transition_levels_eV": {"bare": {"+1/0": {"HSE06": -0.31, "HISS": -0.24, "TASK": -0.58}, "0/−1": {"HSE06": 0.68, "HISS": 1.0, "TASK": 0.53, "r²SCAN": 0.44}}, "passivated": "No deep level was found."}, "agreement_of_the_functionals": {"spread_of_the_binding_energy_at_mid-gap": "0.18 eV, or 8% of HSE06's binding energy", "all_give_the_reaction_with_the_elements_one_sign": true, "all_give_one_effect_on_the_gap": true}, "bare_at_mid-gap_in_HSE06": [{"charge": "0", "net_spin_moment_mu_B": 1, "atoms": [{"atom": "Si7", "bonds_angstrom": {"Si15": 2.346, "Si16": 2.351, "Si8": 2.411}, "bond_angles_degrees": [109.3, 109.7, 110.1], "iao_charge": -0.02, "iao_charge_in_the_clean_stack": 0.1}], "largest_move_of_a_host_atom_angstrom": {"within 5 Å": 0.09, "beyond": 0.06}, "hirshfeld_spins": {"Si7": 0.56}, "hyperfine_couplings_MHz": [{"atom": "Si7", "isotope": "Si-29", "isotropic": -278.1, "principal_values": [-415.8, -210.5, -208.0]}, {"atom": "Si23", "isotope": "Si-29", "isotropic": -43.3, "principal_values": [-47.4, -42.2, -40.4]}, {"atom": "Si24", "isotope": "Si-29", "isotropic": -38.6, "principal_values": [-42.5, -37.6, -35.8]}, {"atom": "Si8", "isotope": "Si-29", "isotropic": -15.1, "principal_values": [-25.7, -10.8, -8.6]}], "localised_orbitals": [{"eV": -0.5, "spin": "up", "filling": 1.0, "share_on_the_near_atoms": 0.47, "largest_shares": {"Si7": 0.24}}, {"eV": 0.91, "spin": "down", "filling": 0.0, "share_on_the_near_atoms": 0.67, "largest_shares": {"Si7": 0.34, "Si8": 0.06}}], "included_correction_for_periodic_images_eV": 0.0}], "passivated_in_HSE06": [{"charge": "0", "net_spin_moment_mu_B": 0, "atoms": [{"atom": "Br209", "bonds_angstrom": {"Si7": 2.208}, "iao_charge": -0.15}, {"atom": "Si7", "bonds_angstrom": {"Br209": 2.208, "Si15": 2.353, "Si16": 2.37, "Si8": 2.422}, "bond_angles_degrees": [90.2, 106.5, 111.1, 111.3, 112.5, 123.6], "iao_charge": 0.21, "iao_charge_in_the_clean_stack": 0.1}], "new_bonds_angstrom": {"Si7–Br209": 2.21}, "largest_move_of_a_host_atom_angstrom": {"within 5 Å": 0.27, "beyond": 0.34}, "included_correction_for_periodic_images_eV": 0.0, "near_atoms_angstrom": {"Si7": [0.15, -0.11, 1.09], "Br209": [-0.15, 0.11, -1.09], "Si8": [1.87, 1.6, 1.03], "Si15": [-1.82, 0.63, 2.12], "O185": [2.12, 2.1, -0.53], "Si16": [0.96, -2.09, 2.1], "O175": [-2.18, -2.41, -0.25], "O186": [-0.41, -2.62, -2.19], "O146": [2.19, -1.82, -2.17], "Si128": [-1.97, -2.37, -1.87], "O167": [-2.6, -1.01, -2.48], "O161": [-2.81, 2.41, -0.59], "O170": [-1.08, 2.51, -2.6], "Si120": [-1.8, 3.37, -1.43], "Si116": [1.01, -2.64, -2.95], "Si23": [-0.55, 1.98, 3.57], "Si24": [2.32, -0.79, 3.51], "O159": [-0.02, 0.63, -4.29], "Si140": [-1.11, 1.81, -4.07]}}], "run_times": ["r²SCAN relaxation in our DFT code, 10 runs (207 to 208 atoms): 37 to 139 s each on 16 vCPUs (AMD EPYC).", "search of the defect's forms with the learned potential PET-MAD, 3 runs (207 to 208 atoms): 106 to 183 s each on 16 vCPUs (AMD EPYC, Intel Xeon).", "r²SCAN single point with a search for lower states in our DFT code, 6 runs (207 to 208 atoms): 78 to 236 s each on 16 vCPUs (AMD EPYC).", "r²SCAN rough single points on the proposed forms in our DFT code, 3 runs (207 to 208 atoms): 39 to 59 s each on 16 vCPUs (AMD EPYC, Intel Xeon 6975P-C).", "HSE06 relaxation in our DFT code, 3 runs (207 to 208 atoms): 174 to 420 s each on 16 vCPUs (AMD EPYC).", "HSE06 single point with a search for lower states in our DFT code, 2 runs (208 atoms): 30 to 34 s each on one H100.", "HSE06 relaxation in our DFT code (207 atoms): 17 s on one H200.", "HSE06 single point with a search for lower states in our DFT code, 3 runs (207 atoms): 27 to 39 s each on one H200.", "HISS single point with a search for lower states in our DFT code, 4 runs (207 to 208 atoms): 49 to 67 s each on one H200.", "TASK single point with a search for lower states in our DFT code, 4 runs (207 to 208 atoms): 84 to 272 s each on 16 vCPUs (AMD EPYC).", "r²SCAN relaxation in our DFT code, 4 runs (208 atoms): 12 to 18 s each on one H100.", "relaxations with a learned potential, and not DFT, 2 runs (208 atoms): 2 to 3 s each on one shared H100.", "r²SCAN single point with a search for lower states in our DFT code (208 atoms): 12 s on one H100.", "HSE06 relaxation in our DFT code (208 atoms): 16 s on one H100.", "HISS single point with a search for lower states in our DFT code (208 atoms): 45 s on one H100."]}